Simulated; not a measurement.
{"formula": "CeRu4P12", "space_group": "Im-3", "property": "relaxed structure and ground state", "method": {"name": "B3LYP", "program": "dft", "in_general": "The crystal is relaxed with density functional theory in a plane-wave PAW code, using B3LYP, a hybrid functional that was fitted to molecules, with a fifth of exact exchange, with spin. DFT starts from a learned potential's guess (PET-MAD or PET-OMat) where that lies near the starting structure, and from the starting structure too where the guess goes far. A few collinear magnetic orders are tried wherever a moment survives, and the relaxation keeps the starting symmetry unless such an order lowers it. All this is at 0 K, for perfectly ordered crystals, without zero-point energy, spin–orbit coupling, a Hubbard U or long-range dispersion forces. Here r²SCAN relaxes each crystal first and searches its magnetic orders. B3LYP then relaxes it again on a coarser k-mesh, and its energy is corrected to the usual mesh by the change that r²SCAN shows between the two. In HSE06, where we tested it, that leaves an error of about 2 meV per atom in an insulator, and up to 20 in a metal. Where both functionals give a crystal no moments and a gap of over 0.15 eV, and r²SCAN shows that the coarser mesh displaces its structure, that is corrected in the same way.", "caveats": ["Elemental Ce has several states of the f electrons in B3LYP, and we haven't checked that the lowest is found. So a formation energy is less sure than usual."]}, "notes": ["Ce's 4f electrons are in the valence. Functionals often place such levels poorly, and we haven't tested B3LYP on them.", "Elemental Ce has several states of the f electrons in B3LYP, and we haven't checked that the lowest is found. So a formation energy is less sure than usual."], "structure": {"cell": {"a": 8.152}, "sites": [["Ce", "2a", 0, 0, 0], ["Ru", "8c", 0.25, 0.25, 0.25], ["P", "24g", 0, 0.1423, 0.3583]], "relaxed_in": "B3LYP", "starting_structure": "a calculated one from the Materials Project", "before_relaxation": {"space_group": "Im-3", "cell": {"a": 8.055}, "sites": [["Ce", "2a", 0, 0, 0], ["Ru", "8c", 0.25, 0.25, 0.25], ["P", "24g", 0, 0.1433, 0.3565]]}}, "values": {"volume_Å3_per_atom": 15.93, "density_g_per_cm3": 5.62, "formation_energy_eV_per_atom": -0.712, "band_gap_eV": 0.53, "least_direct_gap_eV": 0.64, "magnetic_order": "antiferromagnetic", "net_spin_moment_μB_per_formula_unit": 0.0, "largest_atomic_spin_moment_μB": 0.94}, "notes_on_the_results": {"notes": ["Relaxed CeRu₄P₁₂: space group Im-3, 17 atoms in the primitive cell, 15.93 Å³ per atom, 5.62 g/cm³", "Neighbours: Ce has 12 P at 3.14 Å and 8 Ru at 3.53 Å. Ru has 6 P at 2.39 Å and 2 Ce at 3.53 Å [RuP₆ octahedron, angles 82 to 98°]. P has 2 P at 2.31 and 2.32 Å, 2 Ru at 2.39 Å and 1 Ce at 3.14 Å.", "Formation energy: −0.712 eV per atom, from double hcp Ce (space group P6_3/mmc, ferromagnetic in the lowest state that our search found in B3LYP; B3LYP puts this form 18 meV per atom lower than fcc Ce), hcp Ru (space group P6_3/mmc) and black P (space group Cmce; measured enthalpies usually start from red P or else from white P, which lies higher).", "Magnetism: undecided, since the states that were compared may fill their orbitals differently. The results here are for the one that ends lowest, which is antiferromagnetic, with no net moment. That doubt is from r²SCAN's search. Spins are opposed in all of the Ce–Ce pairs at 7.06 Å and in none at 8.15 Å. The spins form alternating (100) layers, 4.1 Å apart. The moments within atomic spheres, whose radii are about 0.4 of each atom's shortest bond and so grow with it, are Ce ±0.94 μB. r²SCAN searched the magnetic orders from four collinear starts, and its best whose large Ce spins aren't parallel was then relaxed in B3LYP too. In B3LYP that lies 72 meV per Ce below the state whose large Ce spins are parallel, give or take 340 on these k-meshes, which is too little to rank them. So that difference isn't given as the energy between orders.", "r²SCAN had relaxed the crystal to 15.43 Å³ per atom.", "Band gap (B3LYP): 0.53 eV, indirect. The least direct gap is 0.64 eV. That is in the zone of the magnetic cell, which is twice as large as the crystal's primitive cell and folds its bands. On this structure r²SCAN's gap is 0.33 eV, and its least direct gap is 0.44 eV."]}, "run_times": {"this_calculation": ["r²SCAN single point, 8 runs: from 11 s (17 atoms, 5×5×5 k-mesh, light settings) to 7.3 min (34 atoms, 16 k-points, spin-polarised) on 4 vCPUs, summing to 18 min.", "r²SCAN single point, 8 runs (spin-polarised): from 12 s (17 atoms, 6×6×6 k-mesh, light settings) to 3.1 min (34 atoms, 108 k-points, light settings) on 16 vCPUs, summing to 11 min.", "r²SCAN relaxation (17 atoms, 6×6×6 k-mesh, spin-polarised, 5 steps): 58 s on 16 vCPUs (AMD EPYC).", "B3LYP single point, 5 runs (spin-polarised): from 2.8 min (17 atoms, 32 k-points) to 9.4 min (34 atoms, 16 k-points) on 16 vCPUs (AMD EPYC), summing to 25 min.", "B3LYP single point (34 atoms, 3×3×3 k-mesh, spin-polarised): 6.5 min on 32 vCPUs (AMD EPYC).", "PBEsol+U single point, 6 runs (spin-polarised): from 9 s (17 atoms, 3×3×3 k-mesh) to 75 s (34 atoms, 4 k-points) on 4 vCPUs, summing to 3.5 min.", "PBEsol+U search for the lowest filling of the orbitals, 3 runs (spin-polarised, light settings): from 16 s (17 atoms, 3×3×3 k-mesh) to 61 s (34 atoms, 2×2×2 k-mesh) on 4 vCPUs (AMD EPYC), summing to 1.9 min.", "B3LYP relaxation, 2 runs (spin-polarised, 6 steps): 5.7 min (17 atoms, 32 k-points) and 17 min (34 atoms, 16 k-points) on 16 vCPUs (AMD EPYC).", "r²SCAN single point with band energies, 3 runs (34 atoms, 5×5×5 k-mesh, spin-polarised): from 73 s (bands at 7 k-points) to 2.1 min (bands at 32 k-points) on 16 vCPUs (AMD EPYC), summing to 4.8 min.", "B3LYP single point with band energies, 2 runs (34 atoms, 3×3×3 k-mesh, bands at 5 k-points, spin-polarised): 10 to 14 min each on 32 vCPUs.", "Together these used 35 vCPU-hours."]}}